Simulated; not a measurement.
{"formula": "Na2Si2O5", "space_group": "Pbcn", "property": "phonon spectrum", "method": {"name": "harmonic phonons by finite displacements in r²SCAN", "program": "The DFT code for the forces and phonopy 4.13 for the interpolation, with our own scripts for the force constants and sums", "known_error": "In our tests of r²SCAN on insulators without moments, the highest optical frequency at Γ, without any longitudinal shift, was typically 1.3% from the measured one (91 crystals) and the entropy at 298 K 1.2% (62), with nine in ten within about 6 and 4%, but one soft polar mode was 30% too low."}, "notes": ["The force constants are from frozen waves at 8 distinct wavevectors, on a superlattice that is at least 9 Å across.", "The LO–TO splitting is from Born charges and ε∞ found by perturbation theory with r²SCAN.", "On a superlattice under 10 Å across the displacements may be off by 5% or more, since it has few of the long waves on which they rest.", "The sums over the modes are given whether or not the crystal survives to each temperature, and leave out anharmonicity and thermal expansion.", "An instability between the calculated wavevectors could be missed, as could a weak one to a uniform strain.", "The Debye temperature is that of a Debye spectrum with the same mean frequency, and can lie far from the usual one, which rests on the sound waves.", "The dispersion's lines are in the reciprocal axes of the conventional cell, and run from Γ up to the wave that doubles the primitive cell. A point with * is interpolated, which is least sure for the lowest branches, and can make a real mode imaginary. At ζ = 0 the longitudinal modes have their shift for that direction. On a superlattice under 10 Å across, a low mode with * can be off by half or more, as one was in our test of HfVGe. Only the lowest and the highest modes are listed, and … stands for the rest.", "Wavevectors q are in the reciprocal axes of the conventional cell.", "The remaining notes are on the crystal's structure and ground state.", "The gap in r²SCAN is typically 20 to 30% too narrow, by our tests."], "structure": {"cell": {"a": 6.4, "b": 4.878, "c": 15.451}, "sites": [["Na", "8d", 0.0984, 0.2371, 0.0595], ["Si", "8d", 0.1045, 0.2986, 0.8434], ["O", "4c", 0, 0.7608, 0.25], ["O", "8d", 0.0479, 0.2395, 0.5778], ["O", "8d", 0.1767, 0.3774, 0.3481]], "relaxed_in": "r²SCAN", "starting_structure": "a calculated one from the Materials Project"}, "values": {"has_imaginary_modes": false, "highest_frequency_cm-1": 1245, "optical_frequencies_at_gamma_cm-1": [31, 47, 72, 76, 81, 91, 109, 119, 124, 129, 142, 150, 154, 163, 168, 170, 171, 173, 175, 183, 187, 193, 194, 202, 203, 205, 206, 210, 218, 222, 223, 228, 228, 231, 232, 234, 234, 239, 241, 271, 274, 274, 282, 283, 284, 285, 298, 347, 347, 349, 351, 361, 365, 368, 370, 377, 380, 385, 391, 391, 403, 406, 410, 469, 472, 473, 475, 499, 502, 507, 508, 509, 518, 520, 522, 589, 603, 662, 663, 744, 744, 756, 757, 765, 769, 967, 967, 969, 969, 972, 976, 1008, 1015, 1015, 1020, 1032, 1056, 1061, 1067, 1076, 1083, 1128, 1133, 1170, 1245], "frequencies_at_zone_boundary_cm-1": {"q = (1/2, 0, 0)": [30, 30, 76, 76, 82, 82, 94, 94, 102, 102, 124, 124, 136, 136, 141, 141, 145, 145, 160, 160, 171, 171, 191, 191, 194, 194, 197, 197, 219, 219, 221, 221, 227, 227, 230, 230, 234, 234, 241, 241, 249, 249, 256, 256, 275, 275, 284, 284, 303, 303, 308, 308, 342, 342, 348, 348, 369, 369, 370, 370, 410, 410, 411, 411, 450, 450, 456, 456, 480, 480, 481, 481, 509, 509, 514, 514, 551, 551, 554, 554, 721, 721, 726, 726, 756, 756, 757, 757, 967, 967, 967, 967, 997, 997, 1002, 1002, 1030, 1030, 1046, 1046, 1086, 1086, 1103, 1103, 1149, 1149, 1174, 1174], "q = (0, 0, 1/2)": [31, 31, 38, 38, 62, 62, 72, 72, 98, 98, 115, 115, 123, 123, 161, 161, 163, 163, 173, 173, 175, 175, 183, 183, 195, 195, 204, 204, 210, 210, 216, 216, 227, 227, 230, 230, 230, 230, 235, 235, 240, 240, 275, 275, 280, 280, 283, 283, 292, 292, 347, 347, 356, 356, 358, 358, 371, 371, 378, 378, 388, 388, 397, 397, 408, 408, 472, 472, 478, 478, 500, 500, 508, 508, 519, 519, 522, 522, 605, 605, 663, 663, 744, 744, 756, 756, 767, 767, 967, 967, 969, 969, 974, 974, 1010, 1010, 1018, 1018, 1060, 1060, 1064, 1064, 1080, 1080, 1131, 1131, 1245, 1245], "q = (1/2, 0, 1/2)": [61, 61, 61, 61, 88, 88, 88, 88, 104, 104, 104, 104, 141, 141, 141, 141, 158, 158, 158, 158, 181, 181, 181, 181, 194, 194, 194, 194, 221, 221, 221, 221, 229, 229, 229, 229, 239, 239, 239, 239, 251, 251, 251, 251, 280, 280, 280, 280, 306, 306, 306, 306, 345, 345, 345, 345, 370, 370, 370, 370, 410, 410, 410, 410, 453, 453, 453, 453, 481, 481, 481, 481, 512, 512, 512, 512, 552, 552, 552, 552, 723, 723, 723, 723, 756, 756, 756, 756, 967, 967, 967, 967, 999, 999, 999, 999, 1039, 1039, 1039, 1039, 1092, 1092, 1092, 1092, 1164, 1164, 1164, 1164], "q = (0, 1/2, 0)": [76, 76, 95, 95, 99, 99, 105, 105, 107, 107, 126, 126, 145, 145, 155, 155, 158, 158, 174, 174, 179, 179, 181, 181, 188, 188, 196, 196, 212, 212, 215, 215, 226, 226, 231, 231, 240, 240, 247, 247, 263, 263, 272, 272, 289, 289, 301, 301, 311, 311, 315, 315, 354, 354, 363, 363, 398, 398, 403, 403, 410, 410, 415, 415, 430, 430, 434, 434, 440, 440, 443, 443, 462, 462, 471, 471, 606, 606, 607, 607, 697, 697, 704, 704, 784, 784, 787, 787, 995, 995, 998, 998, 1015, 1015, 1022, 1022, 1022, 1022, 1037, 1037, 1064, 1064, 1067, 1067, 1146, 1146, 1158, 1158], "q = (0, 1/2, 1/2)": [81, 81, 81, 81, 101, 101, 101, 101, 122, 122, 122, 122, 156, 156, 156, 156, 162, 162, 162, 162, 177, 177, 177, 177, 189, 189, 189, 189, 217, 217, 217, 217, 231, 231, 231, 231, 242, 242, 242, 242, 268, 268, 268, 268, 294, 294, 294, 294, 314, 314, 314, 314, 359, 359, 359, 359, 401, 401, 401, 401, 411, 411, 411, 411, 432, 432, 432, 432, 442, 442, 442, 442, 467, 467, 467, 467, 606, 606, 606, 606, 700, 700, 700, 700, 785, 785, 785, 785, 996, 996, 996, 996, 1017, 1017, 1017, 1017, 1032, 1032, 1032, 1032, 1065, 1065, 1065, 1065, 1152, 1152, 1152, 1152], "q = (1/2, 1/2, 0)": [82, 82, 86, 86, 95, 95, 97, 97, 112, 112, 123, 123, 139, 139, 163, 163, 169, 169, 170, 170, 181, 181, 183, 183, 190, 190, 202, 202, 209, 209, 214, 214, 221, 221, 226, 226, 248, 248, 250, 250, 262, 262, 278, 278, 289, 289, 301, 301, 317, 317, 318, 318, 358, 358, 362, 362, 398, 398, 399, 399, 407, 407, 411, 411, 427, 427, 428, 428, 432, 432, 437, 437, 465, 465, 470, 470, 592, 592, 592, 592, 709, 709, 711, 711, 786, 786, 787, 787, 996, 996, 998, 998, 1016, 1016, 1028, 1028, 1030, 1030, 1033, 1033, 1057, 1057, 1059, 1059, 1149, 1149, 1151, 1151], "q = (1/2, 1/2, 1/2)": [87, 87, 87, 87, 96, 96, 96, 96, 110, 110, 110, 110, 155, 155, 155, 155, 170, 170, 170, 170, 180, 180, 180, 180, 198, 198, 198, 198, 212, 212, 212, 212, 220, 220, 220, 220, 255, 255, 255, 255, 263, 263, 263, 263, 298, 298, 298, 298, 317, 317, 317, 317, 360, 360, 360, 360, 398, 398, 398, 398, 409, 409, 409, 409, 428, 428, 428, 428, 435, 435, 435, 435, 468, 468, 468, 468, 592, 592, 592, 592, 710, 710, 710, 710, 787, 787, 787, 787, 997, 997, 997, 997, 1021, 1021, 1021, 1021, 1033, 1033, 1033, 1033, 1058, 1058, 1058, 1058, 1150, 1150, 1150, 1150]}, "dispersion_cm-1": {"(ζ, 0, 0)": {"ζ = 0": [0, 0, 0, 32, 47, 72, 76, 81, 91, 109, 119, 124, 129, 142, 150, 154, 163, "…", 1124, 1128, 1133, 1170, 1245], "ζ = 1/4*": [29, 41, 43, 57, 61, 80, 84, 86, 88, 96, 128, 132, 138, 139, 142, "…", 1119, 1135, 1145, 1163, 1216], "ζ = 1/2": [30, 30, 77, 77, 82, 82, 94, 94, 102, 102, 124, 124, 136, 136, 141, 141, 145, 145, 160, 160, 171, 171, 191, 191, 193, 193, 197, 197, 219, 219, "…", 1046, 1046, 1086, 1086, 1103, 1103, 1149, 1149, 1174, 1174]}, "(0, ζ, 0)": {"ζ = 0": [0, 0, 0, 31, 47, 72, 76, 81, 91, 109, 119, 124, 129, 142, 150, 154, 163, "…", 1092, 1128, 1133, 1170, 1245], "ζ = 1/4*": [51, 60, 74, 77, 79, 87, 94, 97, 98, 114, 127, 131, 148, 158, 158, "…", 1084, 1135, 1136, 1161, 1203], "ζ = 1/2": [76, 76, 95, 95, 99, 99, 105, 105, 107, 107, 126, 126, 145, 145, 155, 155, 158, 158, 174, 174, 179, 179, 181, 181, 188, 188, 196, 196, 212, 212, "…", 1037, 1037, 1064, 1064, 1067, 1067, 1146, 1146, 1158, 1158]}, "(0, 0, ζ)": {"ζ = 0": [0, 0, 0, 31, 47, 72, 76, 81, 91, 109, 119, 124, 129, 142, 150, 154, 163, "…", 1083, 1128, 1133, 1245, 1245], "ζ = 1/4*": [16, 19, 38, 42, 42, 57, 76, 89, 89, 111, 111, 122, 123, 131, 157, "…", 1082, 1129, 1133, 1245, 1245], "ζ = 1/2": [31, 31, 38, 38, 62, 62, 73, 73, 98, 98, 115, 115, 123, 123, 161, 161, 163, 163, 173, 173, 175, 175, 183, 183, 195, 195, 204, 204, 210, 210, "…", 1060, 1060, 1064, 1064, 1080, 1080, 1131, 1131, 1245, 1245]}}, "density_of_states": {"bin_width_cm-1": 100, "percent_of_modes": [7, 18, 19, 12, 13, 4, 2, 6, 0, 5, 10, 4, 0]}, "mean_frequency_cm-1": 458, "mean_frequency_by_element_cm-1": {"Na": 203, "Si": 599, "O": 503}, "debye_temperature_of_the_mean_frequency_K": 878, "widest_gap_cm-1": 177, "branch_groups": [{"branches": 88, "range_cm-1": [0, 790], "kinetic_energy_percent": {"O": 52, "Na": 27, "Si": 21}}, {"branches": 20, "range_cm-1": [967, 1245], "kinetic_energy_percent": {"O": 72, "Si": 28}}], "zero_point_energy_meV_per_atom": 85.2, "vibrational_free_energy_meV_per_atom": {"50 K": 85, "100 K": 84, "200 K": 75, "298 K": 60, "600 K": -18, "1000 K": -174}, "vibrational_entropy_J_per_K_mol_atoms": {"50 K": 1.1, "100 K": 4.4, "200 K": 11.5, "298 K": 17.6, "600 K": 31.4, "1000 K": 43.0}, "isochoric_heat_capacity_J_per_K_mol_atoms": {"50 K": 2.5, "100 K": 7.2, "200 K": 13.5, "298 K": 17.0, "600 K": 21.9, "1000 K": 23.7}, "isochoric_specific_heat_at_298_K_J_per_g_K": 0.841, "mean_on_site_force_constant_N_per_m": {"Na": 62, "Si": 771, "O": 349}, "rms_displacement_along_one_axis_at_298_K_Å": {"Na": 0.114, "Si": 0.078, "O": 0.113}, "rms_displacement_along_one_axis_at_0_K_Å": {"Na": 0.064, "Si": 0.043, "O": 0.062}, "rms_displacement_by_axis_at_298_K_Å": {"Na": {"a": 0.105, "b": 0.111, "c": 0.125}, "Si": {"a": 0.079, "b": 0.073, "c": 0.082}, "O": {"a": 0.114, "b": 0.103, "c": 0.121}}}, "measured": ["Measured on Na2Si2O5 (phase not stated): heat capacity 157 J/(mol K) (298 K).", "Measured on Na2Si2O5 (amorphous): heat capacity 37.61 cal/(mol K) (298.15 K, glass, analysed composition 1.0061Na2O-1.9937SiO2).", "Measured on Na2Si2O5 (phase not stated): heat capacity 156.5 J/(mol K) (298 K).", "Measured: standard entropy 39.4 cal/(mol K) (α, 298 K).", "Measured: standard entropy 39.4 cal/(mol K), or 18.3 J/(K·mol of atoms) (α, 298 K)."], "ground_state": {"method": "r²SCAN", "program": "dft", "energy_above_hull_meV_per_atom": 0, "magnetic_order": "none"}, "notes_on_the_results": {"notes": ["The optical frequencies at Γ are without the shift of the longitudinal modes, which takes none above the highest.", "The zone's boundary is listed only where a wave doubles the cell. The softest mode there has 63% of its kinetic energy on O and 27% on Na. O moves furthest."]}, "run_times": {"this_property": ["r²SCAN single point (36 atoms, 32 k-points): 24 s on 4 vCPUs (AMD EPYC).", "r²SCAN single point, 126 runs: from 9 s (36 atoms, 32 k-points) to 59 s (72 atoms, 16 k-points) on 16 vCPUs, summing to 57 min.", "r²SCAN DFPT permittivity and Born charges with their ground state (36 atoms, 24 k-points, further k-points of its own for the field's response): 22 s on 16 vCPUs (Intel Xeon).", "phonopy, phonon spectrum and thermal properties from given force constants (36 atoms): 6 s on 4 vCPUs (AMD EPYC).", "phonopy, phonon density of states from given force constants (36 atoms): 3 s on 4 vCPUs (AMD EPYC).", "phonopy, phonon dispersion from given force constants (36 atoms): 2 s on 4 vCPUs (AMD EPYC).", "Together these used 15 vCPU-hours."]}}